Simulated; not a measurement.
{"subject": "Segregation of Mo in place of Co to the coincidence interface of Si-terminated CoSi2(111) with Ta-terminated WC-type TaN(0001)", "series": ["Guests in place of Co at the coincidence interface of Si-terminated CoSi2(111) with Ta-terminated WC-type TaN(0001), in which the guest changes", "Mo in place of Co at the interfaces of CoSi2 (fluorite), in which the other material or the faces that meet changes"], "method": "Plane-wave PAW r²SCAN, at a cutoff of 510 eV, with no spin–orbit coupling, zero-point energy or entropy. The periodic cell has 189 sites and one guest for every 0.86 nm² of the interface, 9.9 Å from its images. Its size is fixed, and its second interface, whose atoms are held, is 15.5 Å away across the CoSi2. The learned potential PET-MAD proposed forms at the interface from 50 starts. r²SCAN relaxed 7 of those forms, mostly the likeliest to be lowest. The perfect crystal, in a cell of 96 sites, was searched likewise. Throughout, the perfect crystal included, the guest replaces one Co atom. It may prefer another sort of site, which isn't compared here. A guest beside a vacancy wasn't tried, and a large one may lie lower there. Nor was it tried on the sites of the TaN or inside that, where it may lie lower. Relaxations ran to 0.015 eV/Å, looser than the program's default, on 4 k-points with a Gaussian smearing of 0.25 eV. Each energy is a single point on 24 k-points, at a smearing of 0.15 eV, with a search for lower electronic states, extrapolated to no smearing. In those the program solves a few k-points and interpolates to the rest, which isn't its default, and the search's trials take a coarser mesh. The other cells' meshes are about as dense. The other methods are such single points on r²SCAN's lowest structures, scaled to their own volume of CoSi2: PBEsol (480 eV, lengths × 0.9993) and RPBE (480 eV, lengths × 1.0144). Neighbours are an element's atoms up to 1.25 times as far as its nearest. A segregation energy is a form's energy less that of the guest's lowest form in the perfect crystal, so a negative one means that the interface binds it. Whether the guest would dissolve or precipitate isn't tested.", "known_errors": "In our tests on 6 cases at interfaces, twice the area moved the lowest segregation energy by 0.04 eV on average (8% of the mean size, and at most 0.11 eV), and the change in the work of separation by 0.07 eV on average (8% of the mean size, and at most 0.18 eV). Harder searches on other potentials found a form over 0.05 eV lower, in the bulk or at the interface, in none of 20 random cases, and on the faces in 4 of 20. None of those tests had a compound wire or SiO2. ", "lab_check": "Too few measurements could be compared to pass or fail our segregation energies at interfaces. Against the only one, a loosely measured enthalpy at Al's interface with Al₂O₃, r²SCAN bound the guest too weakly, by 57% of the measured size.", "clean_interface": {"method": "r²SCAN", "surface_cells_of_wire_and_partner": [7, 12], "angle_between_their_shortest_lattice_vectors_deg": 10.9, "wire_strain_percent": 0, "partner_principal_strains_percent": [-2.2, -2.2], "wire_thickness_A": 15.5, "partner_thickness_A": 11.0, "wire_atoms_in_a_full_layer": 21, "wire_atoms_added_at_the_interface": 0, "wires_outer_layers": [{"atoms": 21, "spacing_from_the_partners_first_layer_A": 2.78}], "pairs_across_the_interface": {"Co-N": {"shortest_A": 3.96}, "Co-Ta": {"shortest_A": 2.75, "within_3.55_A": {"pairs_per_nm2": 21.0, "mean_A": 3.06}}, "Si-N": {"shortest_A": 3.57}, "Si-Ta": {"shortest_A": 2.42, "within_3.37_A": {"pairs_per_nm2": 25.7, "mean_A": 2.79}}}, "a_layer_of_the_wire": "It has 3 planes, over which its values are means. The outermost plane is 2.15 Å from the partner's first layer.", "work_of_separation_J_m2": 3.88, "work_of_parting_one_layer_within_the_wire_J_m2": 2.96, "found_by": "learned potentials' searches over translations and the number of the wire's formula units, with the lowest forms relaxed in r²SCAN. The orientation and termination were chosen, and the interface was kept sharp."}, "in_the_perfect_crystal": [{"form": "off its site, with one Co site left empty 2.5 Å away", "r²SCAN": {"site_without_the_guest": {"neighbours": "8 Si at a mean 2.30 Å", "Voronoi_volume_A3": 10.6}, "guest_off_that_site_A": 2.53, "guest_to_neighbours_A": {"Si": [2.39, 2.4, 2.4, 2.4, 2.52, 2.52, 2.52, 2.52], "Co": [2.69, 2.69, 2.69, 2.69, 2.72]}, "guest_Voronoi_volume_A3": 11.4, "largest_move_of_the_host_A": 0.19, "guest_Bader_charge_e": 0.11}}], "at_the_interface": [{"form": "in place of Co, 1.5 Å from the plane", "such_places_per_nm2": 1.17, "r²SCAN": {"site_without_the_guest": {"neighbours": "7 Si at a mean 2.36 Å and 3 Ta at a mean 3.12 Å", "Voronoi_volume_A3": 12.4}, "guest_off_that_site_A": 0.4, "guest_to_neighbours_A": {"Si": [2.45, 2.47, 2.52, 2.53, 2.58, 2.72, 2.74], "Ta": [2.73, 2.95, 3.31], "Co": [3.2, 3.6, 3.96, 3.97]}, "guest_Voronoi_volume_A3": 14.8, "largest_move_of_the_host_A": 0.59, "guest_Bader_charge_e": 0.08, "segregation_energy_eV": -1.5}}, {"form": "in place of Co, 1.4 Å from the plane", "such_places_per_nm2": 1.17, "r²SCAN": {"site_without_the_guest": {"neighbours": "7 Si at a mean 2.34 Å and 3 Ta at a mean 3.02 Å", "Voronoi_volume_A3": 11.8}, "guest_off_that_site_A": 0.48, "guest_to_neighbours_A": {"Si": [2.42, 2.42, 2.45, 2.45, 2.6, 2.73, 2.75], "Ta": [2.79, 2.84, 3.36, 3.4], "Co": [3.25, 3.27, 3.84, 4.05]}, "guest_Voronoi_volume_A3": 14.3, "largest_move_of_the_host_A": 0.39, "guest_Bader_charge_e": -0.08, "segregation_energy_eV": -1.31}}, {"form": "in place of Co, 1.4 Å from the plane (the roomiest site)", "such_places_per_nm2": 1.17, "r²SCAN": {"site_without_the_guest": {"neighbours": "7 Si at a mean 2.39 Å and 3 Ta at a mean 3.03 Å", "Voronoi_volume_A3": 12.5}, "guest_to_neighbours_A": {"Si": [2.43, 2.44, 2.45, 2.47, 2.6, 2.7, 2.71], "Ta": [2.74, 3.0, 3.18], "Co": [3.27, 3.36, 3.89, 3.96, 4.09]}, "guest_Voronoi_volume_A3": 14.5, "largest_move_of_the_host_A": 0.39, "guest_Bader_charge_e": 0.03, "segregation_energy_eV": -1.3}}, {"form": "in place of Co, 1.2 Å from the plane", "such_places_per_nm2": 1.17, "r²SCAN": {"site_without_the_guest": {"neighbours": "7 Si at a mean 2.27 Å", "Voronoi_volume_A3": 11.2}, "guest_off_that_site_A": 0.66, "guest_to_neighbours_A": {"Si": [2.44, 2.45, 2.46, 2.47, 2.62, 2.66, 2.71], "Ta": [2.72, 3.01, 3.22], "Co": [3.28, 3.33, 3.91, 3.94, 4.07, 4.09]}, "guest_Voronoi_volume_A3": 14.5, "largest_move_of_the_host_A": 1.12, "guest_Bader_charge_e": 0.02, "segregation_energy_eV": -1.03}}, {"form": "in place of Co, 1.2 Å from the plane", "such_places_per_nm2": 1.17, "r²SCAN": {"site_without_the_guest": {"neighbours": "7 Si at a mean 2.32 Å and 3 Ta at a mean 3.08 Å", "Voronoi_volume_A3": 11.5}, "guest_off_that_site_A": 0.72, "guest_to_neighbours_A": {"Si": [2.41, 2.42, 2.45, 2.45, 2.6, 2.75, 2.77], "Ta": [2.8, 2.82, 3.36, 3.38], "Co": [3.24, 3.28, 3.84, 4.02]}, "guest_Voronoi_volume_A3": 14.2, "largest_move_of_the_host_A": 0.78, "guest_Bader_charge_e": -0.11, "segregation_energy_eV": -0.98}}, {"form": "in place of Co, 1.5 Å from the plane", "such_places_per_nm2": 1.17, "r²SCAN": {"site_without_the_guest": {"neighbours": "7 Si at a mean 2.33 Å and 3 Ta at a mean 2.98 Å", "Voronoi_volume_A3": 11.4}, "guest_off_that_site_A": 0.45, "guest_to_neighbours_A": {"Si": [2.39, 2.39, 2.43, 2.47, 2.63, 2.69, 2.7], "Ta": [2.8, 2.85, 3.23], "Co": [3.08, 3.85]}, "guest_Voronoi_volume_A3": 13.9, "largest_move_of_the_host_A": 0.57, "guest_Bader_charge_e": -0.17, "segregation_energy_eV": -0.75}}, {"form": "off its site, 3.0 Å from the plane, with one Co site (the tightest) left empty 2.6 Å away", "such_places_per_nm2": 1.17, "r²SCAN": {"site_without_the_guest": {"neighbours": "7 Si at a mean 2.23 Å and 1 Ta at a mean 2.94 Å", "Voronoi_volume_A3": 10.5}, "guest_off_that_site_A": 2.59, "guest_to_neighbours_A": {"Si": [2.34, 2.4, 2.41, 2.46, 2.49, 2.52, 2.57, 2.61], "Co": [2.72, 2.75, 2.77, 2.78, 2.85]}, "guest_Voronoi_volume_A3": 11.7, "largest_move_of_the_host_A": 1.17, "guest_Bader_charge_e": 0.11, "segregation_energy_eV": -0.46}}], "lowest_form": {"segregation_energy_eV": {"r²SCAN": -1.5, "PBEsol": -1.45, "RPBE": -1.52}, "agreement": "The methods agree on the sign. In r²SCAN, PBEsol and RPBE the interface binds the guest. They span 0.07 eV, or 5% of the largest."}, "cohesion": {"method": "The cell is parted between its two materials by 13 Å of vacuum, with a dipole correction, and relaxed. The change in the work of separation is the guest's energy on the faces less that in its lowest form at the interface (Rice and Wang's measure), so a positive one strengthens it and a negative one embrittles it. This is ideal brittle parting, with no plasticity, and it matters only as far as the guest gathers there. r²SCAN relaxed 4 of the potential's forms on the faces. The two materials stay joined at the cell's second interface.", "lab_check": "This sort missed its lab check, of the sign of a guest's effect on adhesion. With the guest in the lowest form that counted on either face, r²SCAN (in some cases r²SCAN+rVV10) had the right sign in 12 of 13 cases where it lowers a measured adhesion, and in 6 of 11 where it raises one (3 of 11 before we found values on oxides' faces unsound, and stopped counting them). With the guest kept on the wire's face those were 9 of 13 and 9 of 11. Most of the measurements are loose, and a bare face can be far more reactive than a real one.", "with_the_guest_on_the_face_of_the_wire": {"form": "in place of Co, 0.2 Å beneath the outermost plane of the face of CoSi2", "r²SCAN": {"site_without_the_guest": {"neighbours": "7 Si at a mean 2.28 Å"}, "guest_off_that_site_A": 0.67, "guest_to_neighbours_A": {"Si": [2.37, 2.42, 2.42, 2.53, 2.65, 2.65, 2.66], "Co": [3.19, 3.21, 3.92, 3.97]}, "largest_move_of_the_host_A": 0.52, "guest_Bader_charge_e": 0.07, "change_in_work_function_eV": -0.24, "segregation_energy_eV": -0.77}, "change_in_work_of_separation_eV_per_guest": {"r²SCAN": 0.73, "PBEsol": 0.93, "RPBE": 0.97}, "at_this_coverage": {"r²SCAN": {"J_m2": 0.14, "percent_of_the_clean_work": 3.5}}, "agreement": "The methods agree on the sign. In r²SCAN, PBEsol and RPBE it raises the work of separation of the interface. They span 0.24 eV, or 25% of the largest."}, "with_the_guest_on_the_face_of_the_other_material": {"form": "1.9 Å beyond the outermost plane of the face of TaN, with one Co site left empty on the other face", "r²SCAN": {"site_without_the_guest": {"neighbours": "7 Si at a mean 2.28 Å"}, "guest_to_neighbours_A": {"Ta": [2.56, 2.56, 2.57]}, "largest_move_of_the_host_A": 0.13, "guest_Bader_charge_e": -0.48, "change_in_work_function_eV": -0.74, "segregation_energy_eV": 0.43}, "change_in_work_of_separation_eV_per_guest": {"r²SCAN": 1.92, "PBEsol": 2.46, "RPBE": 2.07}, "at_this_coverage": {"r²SCAN": {"J_m2": 0.36, "percent_of_the_clean_work": 9.3}}, "agreement": "The methods agree on the sign. In r²SCAN, PBEsol and RPBE it raises the work of this parting, which isn't the easiest. They span 0.54 eV, or 22% of the largest."}, "notes_on_the_results": {"doubts": ["The clean CoSi2 parts more easily within itself, so this isn't where the joint would break, and its own atoms may also gain by staying on the other face."]}}, "structure": {"about": "The lowest form at the interface, relaxed in r²SCAN, in Å, from the guest outwards. The interface is normal to z.", "cell": [[9.396, 3.255, 0.0], [-7.517, 6.51, 0.0], [-0.164, 0.915, 26.537]], "atoms": "Mo 0.00 0.00 0.00; Si 1.67 1.12 -1.40; Si 1.65 -1.82 0.30; Si -2.01 -1.51 0.17; Si 0.19 2.51 0.23; Si -2.15 0.77 -1.21; Si -0.25 -2.38 -1.30; Ta 0.51 -1.09 2.46; Si -0.19 -0.23 -2.72; Ta -0.43 1.62 2.42; Co 3.19 -0.20 -0.20; Ta -2.25 -0.45 2.39; Ta 2.40 1.06 2.33; Co -2.12 2.90 -0.23; Co -3.93 -0.44 -0.17; Si 3.36 2.10 0.18; Co 1.80 3.43 -0.87; N 0.87 0.56 3.85; Co 1.64 0.82 -3.61; Co 1.53 -3.73 -0.77; Co -2.12 0.80 -3.48; Ta -1.34 -3.23 2.33; Co -0.29 -2.42 -3.52; N -1.03 -1.59 3.85; Co -2.40 -3.62 -0.20; Si -0.38 4.17 -1.33; Si 3.45 -0.27 -2.72; Ta 3.40 -1.58 2.33; Si -0.32 -4.43 0.27; Si 3.45 -2.54 -1.31; N -1.94 1.13 3.89; Si -2.11 2.96 -2.71; Ta -3.14 2.24 2.43; Si 1.63 3.00 -3.05; Si -4.20 1.84 0.24; Ta 1.52 -3.76 2.25; Ta 1.54 3.77 2.31; Si -0.27 1.90 -4.32; N 1.83 -2.15 3.81; Si 1.63 -1.35 -4.32; Si -3.93 -0.33 -2.76; Si 1.65 -3.50 -2.98; Si -2.17 -3.50 -2.73; Si -2.15 -1.36 -4.31; N -0.04 3.29 3.81; Si 5.06 -1.37 0.16; N 3.69 0.03 3.75; Ta 0.57 -1.06 5.28; N 2.77 2.72 3.78; Co -0.27 4.11 -3.55; Si 5.25 0.77 -1.19; N -3.84 -1.05 3.77; Ta -5.03 0.05 2.33; Ta -0.37 1.67 5.28; Co 3.56 -2.42 -3.53; Ta 5.26 0.61 2.13; N -0.06 -4.32 3.76; Si -5.54 0.68 -1.35; Ta -2.26 -0.51 5.26; Ta 2.45 1.12 5.25; Si 3.54 1.88 -4.35; Si -3.96 1.92 -4.33; Si 1.65 0.80 -5.89; Si -2.11 0.80 -5.82; Ta -1.32 -3.23 5.24; N -4.75 1.67 3.80; Si -0.25 -4.58 -4.35; Si -0.24 -2.45 -5.85; Co 5.36 0.80 -3.47; Ta 3.39 -1.59 5.24; Ta -3.20 2.21 5.27; N 4.66 -2.65 3.82; Ta 1.50 -3.77 5.24; Ta 1.51 3.83 5.25; N 0.88 0.58 6.71; Co -0.24 1.88 -6.61; Co -5.83 0.81 -3.57; Co 1.64 -1.38 -6.61; N -1.01 -1.60 6.70; Ta 6.25 -2.15 2.29; Si 5.39 -1.33 -4.34; Co -2.13 -1.37 -6.59; N -1.94 1.12 6.71; Si -0.24 4.06 -5.86; Si 3.53 -2.45 -5.84; N 1.83 -2.14 6.70; Ta -5.08 0.03 5.24; Si -0.24 -0.29 -7.38; Ta 5.26 0.58 5.20; N -0.05 3.30 6.71; N 6.51 -0.50 3.74; N 3.70 0.04 6.68; Co 3.53 1.90 -6.61; N 2.75 2.75 6.71; N -3.83 -1.05 6.68; Co -3.98 1.89 -6.60; N -0.06 -4.31 6.70; Si 5.40 0.80 -5.82; Co -0.24 -4.62 -6.62; Si 1.64 2.97 -7.38; Si 3.52 -0.28 -7.36; Si -2.11 2.97 -7.36; Ta 0.57 -1.05 8.14; Ta -0.37 1.67 8.16; Si 1.65 -3.55 -7.37; Si -5.87 0.81 -5.87; N -4.77 1.67 6.69; Ta 6.21 -2.13 5.24; Si -3.99 -0.28 -7.39; Si -2.11 -3.53 -7.38; Ta -2.26 -0.50 8.14; N 4.64 -2.66 6.70; Ta 2.45 1.13 8.16; Co 5.40 -1.36 -6.62; Ta -1.32 -3.23 8.15; Ta 3.38 -1.59 8.16; Ta -3.19 2.22 8.14; Si -0.20 1.85 -8.89; Si 1.64 -1.39 -8.89; Ta 1.50 3.84 8.20; Si -2.11 -1.39 -8.89; N 6.51 -0.51 6.68; Ta -1.31 4.38 8.16; Ta -5.08 0.05 8.15; N 0.89 0.56 9.58; Ta 5.26 0.58 8.12; Co -0.23 -0.32 -9.69; N -1.02 -1.60 9.54; Si 3.54 1.89 -8.89; N -1.93 1.12 9.55; Si -3.98 1.86 -8.88; N 1.82 -2.14 9.59; Si -0.25 -4.65 -8.89; N -0.06 3.29 9.65; Co 1.66 2.95 -9.69; N 3.68 0.04 9.59; Co 3.53 -0.27 -9.66; Co -2.07 2.93 -9.66; N -3.83 -1.03 9.54; N 2.76 2.76 9.64; Co 1.62 -3.58 -9.66; Co -3.97 -0.30 -9.70; Ta -6.02 2.75 8.16; Si 5.42 -1.38 -8.90; Co -2.11 -3.55 -9.70; Si 1.65 0.78 -10.45; Si -2.09 0.78 -10.46; N -2.88 3.85 9.60; Si -0.23 -2.49 -10.46; N -4.75 1.69 9.57; Ta 0.53 -1.12 10.99; Si 3.54 -2.47 -10.24; Ta -0.37 1.63 11.05; Si -0.21 4.04 -10.45; Ta -2.26 -0.50 11.05; Ta 2.39 1.12 11.08; Si -3.99 -2.47 -10.46; N 6.49 -0.50 9.57; Ta -1.36 -3.20 11.04; Ta -3.12 2.22 11.00; Ta 3.38 -1.58 11.14; Si -0.18 -0.33 -11.93; Ta -1.30 4.43 11.08; Si -5.86 0.77 -10.45; Ta 1.50 3.84 11.30; Ta -5.05 0.07 11.04; Ta 5.21 0.65 10.99; Si 1.66 2.93 -11.93; Si 3.53 -0.29 -11.90; Si -2.07 2.93 -11.90; N -7.59 2.21 9.64; Si 1.64 -3.60 -11.90; Si -3.99 -0.28 -11.93; Si -2.12 -3.61 -11.93; Ta -5.99 2.72 11.08; Co 1.57 0.77 -12.87; Co -2.09 0.76 -12.92; Co 3.54 -2.49 -12.43; Co -0.23 -2.50 -12.94; Si -2.10 -1.40 -13.03; Si 1.65 -0.53 13.18; Si -0.41 2.89 13.21; Si -0.25 -3.78 13.20; Co -3.98 -2.48 -12.94; Si 3.28 2.67 13.20; Si -4.18 2.92 13.18; Co -5.82 0.68 -12.87; Si 5.14 -0.61 13.17; Co 7.35 -2.42 -12.86"}, "run_times": ["relaxations with the learned potential PET-MAD, which propose the guest's sites, 3 runs (96 to 189 atoms): 198 to 772 s each on 16 vCPUs (AMD EPYC).", "r²SCAN relaxation, 16 runs (96 to 189 atoms): 70 to 2,788 s each on 8 vCPUs (AMD EPYC, AMD EPYC 9755, Intel Xeon).", "r²SCAN single point, with a search for lower electronic states, in the DFT code, 2 runs (96 atoms): 469 to 477 s each on 8 vCPUs (AMD EPYC).", "PBEsol stresses of the perfect crystal, for its lattice, in the DFT code (3 atoms): 6 s on 16 vCPUs (AMD EPYC).", "PBEsol single point, with a search for lower electronic states, in the DFT code, 2 runs (96 atoms): 275 to 283 s each on 8 vCPUs (AMD EPYC, Intel Xeon).", "RPBE stresses of the perfect crystal, for its lattice, in the DFT code (3 atoms): 6 s on 16 vCPUs (AMD EPYC).", "RPBE single point, with a search for lower electronic states, in the DFT code, 2 runs (96 atoms): 225 to 440 s each on 8 vCPUs (AMD EPYC, Intel Xeon).", "r²SCAN single point, with a search for lower electronic states, in the DFT code, 2 runs (189 atoms): 69 to 684 s each on one H200.", "r²SCAN single point, with a search for lower electronic states, in the DFT code, 7 runs (189 atoms): 1,131 to 2,326 s each on 16 vCPUs (AMD EPYC, Intel Xeon, Intel Xeon 6975P-C).", "PBEsol single point, with a search for lower electronic states, in the DFT code (189 atoms): 729 s on 16 vCPUs (AMD EPYC).", "PBEsol single point, with a search for lower electronic states, in the DFT code, 2 runs (189 atoms): 41 to 43 s each on one H200.", "RPBE single point, with a search for lower electronic states, in the DFT code (189 atoms): 613 s on 16 vCPUs (AMD EPYC).", "RPBE single point, with a search for lower electronic states, in the DFT code, 2 runs (189 atoms): 30 to 46 s each on one H200.", "r²SCAN relaxation (189 atoms): 21 s on one H200.", "r²SCAN relaxation, 3 runs (189 atoms): 681 to 1,984 s each on 16 vCPUs (Intel Xeon).", "r²SCAN relaxation, 3 runs (189 atoms): 18 to 23 s each on one H100.", "r²SCAN single point, with a search for lower electronic states, in the DFT code, 2 runs (189 atoms): 156 to 493 s each on one H100.", "PBEsol single point, with a search for lower electronic states, in the DFT code, 2 runs (189 atoms): 43 to 48 s each on one H100.", "RPBE single point, with a search for lower electronic states, in the DFT code, 2 runs (189 atoms): 51 to 62 s each on one H100."]}